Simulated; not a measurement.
{"formula": "La2Al2Ge2C", "space_group": "C2/m", "property": "relaxed structure and formation energy", "method": {"name": "r²SCAN", "program": "dft", "known_error": "On alloys and other crystals with few anions or none in our tests, it missed measured formation enthalpies by 0.05 eV per atom and volumes by 1.5% on average. Its competing phases and elements may have used any of our builds. Put on one zero, their energies agreed within 0.13 meV per atom in nine of ten, but about one magnetic run in fifty ended in another state."}, "notes": ["A learned potential took the relaxation's first steps, and DFT finished it. No distortion of lower symmetry was looked for, except any that an order of spins or orbitals brings, so the crystal may be unstable against one.", "The hull is built from a list of measured and predicted phases of these elements, in the same method. Most of those were relaxed by a learned potential and then loosely by DFT, which in a few left the potential's cell as it was.", "The states at the Fermi level are averaged over about 0.1 eV.", "Our list of phases has no other structure of this formula, so none was compared."], "values": {"formation_energy_eV_per_atom": -0.639, "energy_above_hull_meV_per_atom": 50, "cohesive_energy_eV_per_atom": 4.98, "band_gap_eV": 0.0, "states_at_fermi_level_per_eV_per_atom": 0.1, "unenhanced_sommerfeld_coefficient_mJ_per_K2_per_mol_of_atoms": 0.24, "density_g_per_cm3": 5.57, "volume_Å3_per_atom": 20.82, "magnetic_order": "none", "dimensions_of_bonding": 3, "is_polar": false, "nearest_neighbours_Å": {"Al–C": 1.95, "Al–Ge": 2.52, "La–C": 2.72}, "neighbours": {"La": "2 C at 2.72 Å (95° apart), 5 Ge (1 at 3.23, 2 at 3.26 and 2 at 3.37 Å), 4 Al (2 at 3.29 and 2 at 3.41 Å) and 2 La at 3.66 and 3.81 Å [1 more Al at 3.70 Å]", "Al": "1 C at 1.95 Å, 3 Ge (2 at 2.52 and 1 at 2.66 Å), 2 Al at 3.10 Å and 2 La at 3.29 Å", "Ge": "3 Al (2 at 2.52 and 1 at 2.66 Å) and 5 La (1 at 3.23, 2 at 3.26 and 2 at 3.37 Å)", "C": "2 Al at 1.95 Å (180° apart) and 4 La at 2.72 Å [CAl₂La₄ octahedron, angles 85 to 95°]"}, "shortest_distances_of_other_pairs_Å": {"Ge–Ge": 3.64}, "lowest_mixture_of_other_formulas": [{"formula": "LaAlGe", "space_group": "I4_1md", "share_of_atoms": 0.857, "formation_energy_eV_per_atom": -0.803, "structure_is_from": "the Materials Project"}, {"formula": "C", "share_of_atoms": 0.143}], "energy_above_that_mixture_meV_per_atom": 50}, "structure": {"cell": {"a": 11.858, "b": 4.026, "c": 7.239, "beta": 122.48}, "sites": [["La", "4i", 0.4536, 0, 0.7146], ["Al", "4i", 0.1856, 0, 0.0798], ["Ge", "4i", 0.1787, 0, 0.7058], ["C", "2a", 0, 0, 0]], "relaxed_in": "r²SCAN", "before_relaxation": {"source": "a calculated one from the Alexandria database", "space_group": "C2/m", "cell": {"a": 11.865, "b": 4.046, "c": 7.275, "beta": 123.07}, "sites": [["La", "4i", 0.4546, 0, 0.718], ["Al", "4i", 0.187, 0, 0.0817], ["Ge", "4i", 0.174, 0, 0.7], ["C", "2a", 0, 0, 0]]}}, "notes_on_the_results": {"notes": ["The formation energy is relative to double hcp La, fcc Al, diamond Ge and graphite.", "No moments survive from a start with parallel spins.", "It has no gap, as the valence and conduction bands overlap, by at least 0.49 eV."]}, "run_times": {"relaxation_and_ground_state": ["The learned potential PET-MAD, first guess at the structure, which DFT may not use (7 atoms): 8 s on 4 vCPUs (Intel Xeon).", "r²SCAN single point, 4 runs (7 atoms): from 10 s (225 k-points, light settings) to 24 s (576 k-points) on 4 vCPUs (AMD EPYC), summing to 62 s.", "r²SCAN relaxation (7 atoms, 288 k-points, 6 steps): 12 s on 16 vCPUs (AMD EPYC).", "r²SCAN single point with band energies, 2 runs (7 atoms, 300 k-points): 9 s (bands at 418 k-points) and 13 s (bands at 1,409 k-points) on 16 vCPUs (AMD EPYC).", "r²SCAN single point with band energies, 2 runs (7 atoms, 300 k-points): 15 s (bands at 15 k-points) and 17 s (bands at 34 k-points) on 4 vCPUs (AMD EPYC).", "Together these used 16 vCPU-minutes."]}}